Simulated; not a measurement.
{"formula": "SrLa2Ag2", "space_group": "P4/mbm", "property": "relaxed structure and formation energy", "method": {"name": "r²SCAN", "program": "dft", "known_error": "On alloys and other crystals with few anions or none in our tests, it missed measured formation enthalpies by 0.05 eV per atom and volumes by 1.5% on average. Its competing phases and elements may have used any of our builds. Put on one zero, their energies agreed within 0.13 meV per atom in nine of ten, but about one magnetic run in fifty ended in another state."}, "notes": ["The hull is built from a list of measured and predicted phases of these elements, in the same method. Most of those were relaxed by a learned potential and then loosely by DFT, which in a few left the potential's cell as it was.", "In our tests the cohesive energies of 22 transition metals missed by 0.4 eV per atom on average, and a compound carries its elements' errors in proportion.", "The states at the Fermi level are averaged over about 0.1 eV.", "The formation energy is relative to fcc Sr (ferromagnetic in r²SCAN, unlike the real metal; the moments lower that metal by about 8 meV per Sr atom), double hcp La and fcc Ag.", "Our list of phases has no other structure of this formula, so none was compared."], "structure": {"cell": {"a": 8.807, "c": 4.081}, "sites": [["Sr", "2a", 0, 0, 0], ["La", "4h", 0.1583, 0.6583, 0.5], ["Ag", "4g", 0.3748, 0.8748, 0]], "relaxed_in": "r²SCAN", "before_relaxation": {"source": "a calculated one from the Alexandria database", "space_group": "P4/mbm", "cell": {"a": 8.839, "c": 4.071}, "sites": [["Sr", "2a", 0, 0, 0], ["La", "4h", 0.1595, 0.6595, 0.5], ["Ag", "4g", 0.374, 0.874, 0]]}}, "values": {"formation_energy_eV_per_atom": -0.155, "energy_above_hull_meV_per_atom": 69, "cohesive_energy_eV_per_atom": 3.23, "band_gap_eV": 0.0, "states_at_fermi_level_per_eV_per_atom": 1.28, "unenhanced_sommerfeld_coefficient_mJ_per_K2_per_mol_of_atoms": 3.01, "density_g_per_cm3": 6.1, "volume_Å3_per_atom": 31.65, "magnetic_order": "none", "dimensions_of_bonding": 3, "is_polar": false, "nearest_neighbours_Å": {"Ag–Ag": 3.12, "La–Ag": 3.24, "Sr–Ag": 3.48}, "neighbours": {"Sr": "4 Ag at 3.48 Å, 8 La at 3.89 Å and 2 Sr at 4.08 Å", "La": "6 Ag (4 at 3.24 and 2 at 3.38 Å), 4 Sr at 3.89 Å and 1 La at 3.94 Å", "Ag": "1 Ag at 3.12 Å, 6 La (4 at 3.24 and 2 at 3.38 Å) and 2 Sr at 3.48 Å"}, "lowest_mixture_of_other_formulas": [{"formula": "La2Ag", "space_group": "Pnma", "share_of_atoms": 0.6, "formation_energy_eV_per_atom": -0.181, "structure_is_by_analogy": true}, {"formula": "SrAg", "space_group": "Pnma", "share_of_atoms": 0.4, "formation_energy_eV_per_atom": -0.289, "structure_is_from": "the Materials Project"}], "energy_above_that_mixture_meV_per_atom": 69}, "notes_on_the_results": {"notes": ["DFT reaches this structure both by itself and after a learned potential has taken the relaxation's first steps. No distortion of lower symmetry was looked for, except any that an order of spins or orbitals brings, so the crystal may be unstable against one.", "No lower state came from starting with parallel or opposed spins. The first, coarse run had moments, which died in the relaxation."]}, "run_times": {"relaxation_and_ground_state": ["The learned potential PET-MAD, first guess at the structure, which DFT may not use (10 atoms): 12 s on 4 vCPUs (Intel Xeon).", "r²SCAN single point, 9 runs (10 atoms): from 16 s (108 k-points, light settings) to 6.6 min (108 k-points, spin-polarised, light settings) on 4 vCPUs (Intel Xeon), summing to 11 min.", "r²SCAN single point, 3 runs (20 atoms, 54 k-points, spin-polarised, light settings): 17 to 84 s each on 16 vCPUs (Intel Xeon), summing to 2.9 min.", "r²SCAN relaxation, 6 runs (10 atoms, spin-polarised): from 14 s (63 k-points, 3 steps) to 28 s (108 k-points, 3 steps) on 16 vCPUs, summing to 2.2 min.", "r²SCAN single point with band energies (10 atoms, 160 k-points, bands at 93 k-points): 15 s on 16 vCPUs (Intel Xeon).", "Together these used 2.2 vCPU-hours."]}}